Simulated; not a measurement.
{"formula": "Rb2Na2ThTe4", "space_group": "C2/m", "property": "band gap", "method": {"name": "HSE06, without phonons or spin–orbit coupling, but for the values that name the coupling", "program": "dft", "known_error": "In our tests on 150 semiconductors to which it gave 1 to 4 eV, HSE06 missed the measured gap by 0.3 eV on average, and was up to about 1 eV too narrow in ionic ones."}, "notes": ["The change that spin–orbit coupling makes to the gap is from HSE06 made self-consistent with it.", "In our tests on 16 gaps under 4 eV, HSE06 with the coupling was 0.2 eV narrower than measured on average, and it can be 1 eV narrower in an ionic crystal."], "values": {"band_gap_eV": 2.09, "gap_type": "direct", "valence_top_at": "Γ", "conduction_bottom_at": "Γ", "least_direct_gap_eV": 2.09, "band_gap_with_spin_orbit_eV": 1.93, "least_direct_gap_with_spin_orbit_eV": 1.93}, "structure": {"cell": {"a": 17.477, "b": 4.735, "c": 8.669, "beta": 111.36}, "sites": [["Rb", "4i", 0.1365, 0, 0.5634], ["Na", "4i", 0.3182, 0, 0.0208], ["Th", "2a", 0, 0, 0], ["Te", "4i", 0.1919, 0, 0.1941], ["Te", "4i", 0.4938, 0, 0.2429]], "relaxed_in": "r²SCAN+rVV10", "starting_structure": "a calculated one from the Alexandria database"}, "ground_state": {"method": "r²SCAN+rVV10", "program": "dft", "energy_above_hull_meV_per_atom": 38, "band_gap_eV": 1.83, "band_gap_with_spin_orbit_eV": 1.7, "magnetic_order": "none"}, "run_times": {"this_property": ["HSE06 single point with band energies (9 atoms, 36 k-points, bands at 5 k-points): 18 s on 16 vCPUs (Intel Xeon).", "HSE06 single point (9 atoms, 12 k-points): 12 s on 16 vCPUs (Intel Xeon).", "HSE06+SOC single point (9 atoms, 12 k-points): 58 s on 16 vCPUs (Intel Xeon).", "Together these used 23 vCPU-minutes."]}}